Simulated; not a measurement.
{"formula": "Y2MnIr3Si4", "space_group": "P-4m2", "property": "magnetic moments under pressure", "method": {"name": "r²SCAN, from cells of slightly less and more volume with the shape and atoms relaxed, at 0 K", "program": "dft", "known_error": "In our tests of r²SCAN on three strongly magnetic metals, the net moment's fall with pressure was within 12% of the measured one in two of them, but three times too small in YFe₂, and in 29 crystals whose d ln m/d ln V was 1 or more, another meta-GGA found no magnetic order in half, and typically differed by a factor of two in the rest."}, "notes": ["The values leave out spin–orbit coupling.", "The remaining notes are on the crystal's structure and ground state.", "r²SCAN can give a metal moments that are too large, or that the real one lacks, and can choose the wrong order."], "structure": {"cell": {"a": 4.058, "c": 10.127}, "sites": [["Y", "2g", 0, 0.5, 0.2537], ["Mn", "1a", 0, 0, 0], ["Ir", "1b", 0.5, 0.5, 0], ["Ir", "2g", 0, 0.5, 0.6262], ["Si", "1c", 0.5, 0.5, 0.5], ["Si", "1d", 0, 0, 0.5], ["Si", "2g", 0, 0.5, 0.8618]], "relaxed_in": "r²SCAN", "starting_structure": "a calculated one from the Alexandria database"}, "values": {"log_moment_slope_with_log_volume": 1.1, "hydrostatic_bulk_modulus_GPa": 161}, "ground_state": {"method": "r²SCAN", "program": "dft", "energy_above_hull_meV_per_atom": 60, "magnetic_order": "antiferromagnetic"}, "notes_on_the_results": {"notes": ["With 2% less and more volume (steps of 0.02 in ln V), and the shape and atoms relaxed, in the same magnetic order, the pressure changes by +3.37 and −3.08 GPa, which is a bulk modulus of 161 GPa. Each 1% of volume changes a by 0.38% and c by 0.24%.", "The integral of the spin density's size, which is 0.43 μB per atom, changes by −2.28% when squeezed and by +2.11% when stretched, so d ln m/d ln V is 1.10."]}, "run_times": {"this_property": ["r²SCAN relaxation in a fixed cell, 8 runs (20 atoms, 280 k-points, spin-polarised): from 92 s to 2.5 min (both of those: 3 steps) on 16 vCPUs, summing to 15 min."]}}